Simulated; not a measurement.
{"material": "amorphous Al₈₅Sc₁₅ oxynitride with 50% N", "nominal_atomic_percent": {"Al": 38.64, "N": 27.27, "O": 27.27, "Sc": 6.82}, "how_its_cells_were_made": "The learned potential PET-MAD-S 1.6 cooled 6 melts of about 99 atoms (starting temperature 3500 to 3900 K) at 76 to 87 K/ps, with its pressure corrected to DFT's, to 45% of their starting temperature, and then to 300 K in a few ps. VASP, in r²SCAN+rVV10 without spin, then relaxed each glass's atoms and volume at 0 K. Springs kept the hot anions from pairing. So fast a quench leaves more disorder than a real glass has, and the composition may really crystallise or unmix.", "cell": "Number 5 of 6. One cell's values scatter about the glass's.", "atoms_in_the_cell": {"Al": 38, "N": 27, "O": 27, "Sc": 7}, "structure": {"method": "A learned potential's quench, last relaxed in r²SCAN+rVV10 by our DFT code.", "cubic_cell_side_angstrom": 10.466, "positions_angstrom": {"Al": [[8.59, 8.96, 6.81], [1.15, 7.15, 3.73], [9.33, 2.21, 4.46], [3.0, 9.45, 4.48], [2.49, 0.66, 8.37], [4.3, 0.98, 3.29], [4.81, 5.3, 8.39], [10.1, 6.64, 1.29], [2.3, 5.05, 1.25], [6.78, 6.95, 6.33], [0.66, 4.63, 5.43], [3.24, 3.85, 3.93], [0.17, 4.6, 9.35], [3.39, 3.22, 9.89], [5.18, 2.15, 7.74], [1.11, 8.72, 7.15], [4.07, 6.94, 2.78], [0.69, 0.61, 5.96], [9.69, 6.14, 6.79], [1.63, 9.29, 0.21], [9.04, 8.36, 3.54], [0.83, 10.35, 2.96], [7.22, 7.83, 1.65], [0.46, 4.08, 2.7], [9.12, 10.1, 0.87], [6.51, 8.27, 9.23], [7.49, 1.32, 6.08], [6.34, 0.73, 0.14], [7.28, 0.73, 2.52], [6.18, 3.41, 9.91], [9.79, 7.71, 9.4], [6.26, 2.93, 4.47], [4.84, 9.32, 1.32], [6.82, 4.44, 6.99], [7.71, 5.53, 10.07], [3.29, 7.92, 8.54], [10.11, 2.66, 7.63], [8.75, 2.75, 0.45]], "N": [[0.93, 5.85, 2.31], [4.67, 2.76, 3.62], [9.95, 3.89, 4.23], [1.77, 4.13, 10.15], [6.32, 2.78, 6.35], [6.59, 4.82, 8.8], [1.99, 9.36, 8.79], [8.0, 9.45, 2.46], [1.26, 1.77, 7.34], [7.11, 10.14, 6.58], [7.6, 1.61, 4.13], [0.19, 4.51, 7.35], [5.47, 0.54, 1.91], [8.03, 1.15, 0.87], [2.18, 3.45, 2.42], [9.51, 5.9, 10.05], [0.31, 8.72, 3.5], [0.48, 0.14, 1.12], [8.03, 5.55, 6.17], [10.07, 7.67, 7.62], [5.55, 7.98, 2.45], [2.45, 4.44, 5.47], [4.09, 3.59, 8.24], [6.2, 1.79, 9.19], [4.67, 10.22, 4.66], [2.91, 7.64, 4.03], [8.62, 6.82, 2.44]], "O": [[7.41, 7.78, 7.78], [5.39, 5.65, 6.71], [2.56, 7.53, 6.92], [0.14, 6.32, 5.13], [1.95, 9.84, 5.87], [4.04, 0.81, 7.49], [0.18, 1.04, 4.26], [6.87, 7.02, 0.06], [7.45, 4.0, 0.63], [6.9, 4.36, 3.6], [10.07, 9.95, 6.7], [0.53, 7.87, 0.28], [9.12, 2.07, 6.3], [10.08, 3.11, 1.5], [9.6, 3.0, 9.32], [3.2, 8.97, 0.9], [4.95, 8.48, 8.34], [4.33, 5.4, 3.81], [6.05, 9.45, 10.44], [4.75, 3.54, 0.5], [2.58, 0.26, 3.21], [3.61, 6.3, 9.08], [2.72, 1.56, 9.94], [3.84, 5.82, 1.44], [8.7, 8.98, 10.01], [8.14, 8.07, 5.11], [5.46, 7.83, 5.54]], "Sc": [[5.31, 4.39, 2.26], [8.47, 5.44, 4.08], [2.28, 3.65, 7.33], [3.7, 6.45, 5.6], [6.26, 9.07, 4.15], [5.14, 9.72, 6.7], [1.37, 2.12, 0.94]]}}, "density": {"method": "The volume that VASP's r²SCAN+rVV10 gave after the learned potential's quench.", "known_error": "It was 4% from the measured density (root mean square) in 45 oxide glasses and dense films.", "g_per_cm3": 3.11}, "thermal_conductivity": {"method": "Calculated by the harmonic theory of Allen and Feldman, in r²SCAN+rVV10 without spin, by our plane-wave PAW DFT code. That relaxed the cell's atoms again at its volume, to 0.003 eV/Å, and found its force constants by perturbation theory, at 500 eV and Γ. They were interpolated to 4×4×4 wavevectors, with the long-ranged forces of the Born charges. A mode's diffusivity sums its couplings to the others by the heat flux, and we gave that sum's delta function a Gaussian's standard deviation of 1.6 meV, which is four spacings of the lower half of the modes. The modes have Bose–Einstein statistics, and the structure is frozen at every temperature. Anharmonicity, the long free paths of sound waves, any electrons' heat and a film's interfaces are left out.", "known_error": "It usually reads low, and it failed its check on films. For about 55 bulk oxide glasses at room temperature, it gave a median 0.8 of the measured value, and 0.65 to 1.1 for eight in ten. About a quarter of those were measured as diffusivities, which we multiplied by our own heat capacities. For 19 oxide and nitride films the median was 0.8 too, but that range was 0.5 to 1.6, and it predicted the changes between one laboratory's films no better than assuming none. In–Zn and In–Ga–Zn oxides read 0.45 to 0.75, and no oxide of Hf or Zr could be checked. Other temperatures are nearly unchecked, and the cold values can be much lower still, as Si₃N₄'s was at 100 K.", "cautions": ["Some of these results are doubtful; see the notes after them."], "at_300_k_w_per_m_k": 1.37, "along_x_y_and_z_at_300_k_w_per_m_k": [1.47, 1.35, 1.3], "by_temperature_w_per_m_k": {"100 K": 0.538, "150 K": 0.844, "200 K": 1.08, "250 K": 1.25, "300 K": 1.37, "400 K": 1.54, "500 K": 1.63, "600 K": 1.68}, "notes_on_the_results": {"cautions": ["In this cell, halving or doubling the Gaussian changes the value at 100 K by 13%."]}}, "dielectric_response": {"method": "Perturbation theory in r²SCAN+rVV10 by our DFT code, on a shifted 2×2×2 mesh, with the ions' part from the harmonic modes at Γ. One soft mode can dominate that part in a cell.", "known_error": "These weren't themselves checked against measurements. In 356 oxide cells both constants were a median 2% above those of a method in VASP, whose static constant erred by about 25% against measured oxides. That one was 1.6 to 1.8 times too high for five of nine films with much La or Zr, and only 0.4 to 0.6 of the four highest measured constants, those of Nb₂O₅, SrTa₂O₆, LaLuO₃ and a bismuth borate.", "electronic_dielectric_constant": 3.8, "static_dielectric_constant": 9.91, "mean_born_charges_e": {"Al": 2.63, "N": -2.44, "O": -2.13, "Sc": 3.35}}, "run_times": ["r²SCAN+rVV10 relaxation, perturbation theory with a field and Allen–Feldman sums in our DFT code (99 atoms): 326 s on 16 vCPUs (AMD EPYC)."]}